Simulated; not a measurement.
{"formula": "Sr2MgGa", "space_group": "P4/mmm", "property": "Bader charges", "method": {"name": "r²SCAN, with Bader's analysis of the density", "program": "our DFT code", "known_error": "In our tests on over 100 crystals, our DFT code's and VASP's mean charges of an element differed by 0.01 e in the median, and by about 0.3 e at most, in perchlorates, where our DFT code's match a calculation with all the electrons."}, "notes": ["A Bader charge is not an oxidation state: in a salt it's usually smaller, and in an alloy it also counts how the atoms share the space.", "Our own script averages the atoms' charges, and gives any maximum of the density on a bond between two like atoms of a non-metal or metalloid to those atoms.", "Electrons between the atoms, as in an electride, count as an atom's unless the density has a maximum there."], "caution": "The crystal's structure or ground state is in some doubt; see the notes after the results.", "structure": {"cell": {"a": 3.943, "c": 8.42}, "sites": [["Sr", "2g", 0, 0, 0.2781], ["Mg", "1c", 0.5, 0.5, 0], ["Ga", "1d", 0.5, 0.5, 0.5]], "relaxed_in": "r²SCAN", "starting_structure": "a calculated one from the Alexandria database"}, "values": {"mean_charges_e": {"Sr": 1.21, "Mg": -0.83, "Ga": -1.58}, "mean_basin_volumes_Å3": {"Sr": 23.1, "Mg": 43.3, "Ga": 41.3}}, "ground_state": {"method": "r²SCAN", "program": "our DFT code", "energy_above_hull_meV_per_atom": 70, "magnetic_order": "none"}, "notes_on_the_results": {"notes": ["The remaining notes are on the crystal's structure and ground state.", "Learned potentials relaxed some other structures of this formula and put them higher, and DFT didn't calculate them, so one may still be lower."]}, "run_times": {"this_property": ["Our DFT code, r²SCAN single point with Bader charges (4 atoms, 1,620 k-points): 14 s on 4 vCPUs (AMD EPYC)."]}}